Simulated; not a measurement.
{"formula": "Ba2SnBr", "space_group": "C2/m", "property": "Mössbauer parameters", "of": {"nucleus": "119Sn"}, "method": {"name": "r²SCAN+rVV10", "program": "dft", "known_error": "In our tests its isomer shifts missed 27 measured ones by 0.12 mm/s on average, and its splittings were typically a quarter off, and too large for tin(II)."}, "notes": ["The parameters are for atoms at rest. Velocities are for the γ ray of 23.87 keV. The splitting has the sign of eQVzz, for the excited level's tabulated quadrupole moment Q of −132 mb (Stone, IAEA, INDC(NDS)-0833, 2021).", "The isomer shift is against CaSnO₃ or SnO₂, from the density at the nucleus by a straight line that is fitted to the measured shifts of 27 sites. How well it ranks similar crystals hasn't been tested.", "Spin–orbit coupling is left out, which can move the gradients at and beside Sn. In our tests it moved some heavy elements' by next to nothing, and Bi's in Bi₂Se₃ by over half."], "caution": "The crystal's structure or ground state is in some doubt; see the notes after the results.", "structure": {"cell": {"a": 13.92, "b": 6.918, "c": 6.953, "beta": 109.44}, "sites": [["Ba", "4i", 0.1324, 0, 0.4528], ["Ba", "4i", 0.3673, 0, 0.0912], ["Sn", "4i", 0.0962, 0, 0.9421], ["Br", "4i", 0.3808, 0, 0.5898]], "relaxed_in": "r²SCAN+rVV10", "starting_structure": "a calculated one from the Alexandria database"}, "values": {"sites": {"Sn": {"isomer_shift_mm_per_s": 2.02, "quadrupole_splitting_mm_per_s": -1.77, "Vzz_1e21_V_per_m2": 20.5, "asymmetry": 0.51, "Vzz_axis": "towards a neighbouring Sn"}}}, "ground_state": {"method": "r²SCAN+rVV10", "program": "dft", "energy_above_hull_meV_per_atom": 70, "magnetic_order": "none"}, "notes_on_the_results": {"notes": ["By Löwdin's projections, Sn's valence shell holds 1.40 s and 3.13 p electrons, of which the p orbital along the axis of Vzz holds 0.83 electrons, and the two across it 1.15 each on average. These counts move charge from anions to cations, so they compare only between sites with like neighbours, and to about 0.03 electron. In our tests such counts followed large changes of a gradient, but not always those of about 10%. In a few test crystals an s electron was worth about +3.6 mm/s of shift, and a p electron −0.4.", "The remaining notes are on the crystal's structure and ground state.", "The ground state's bands, in r²SCAN+rVV10, touch or overlap only slightly, and that functional can close a real gap."]}, "run_times": {"this_property": ["r²SCAN+rVV10 single point with electric field gradients, 2 runs (8 atoms): 8 s (567 k-points) and 15 s (1,350 k-points) on 16 vCPUs (AMD EPYC).", "r²SCAN+rVV10 single point (8 atoms, 294 k-points): 16 s on 16 vCPUs (Intel Xeon).", "Together these used 10 vCPU-minutes."]}}